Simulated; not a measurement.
{"film": "amorphous Y₂O₃", "guest": "Ta", "method": "Plane-wave PAW r²SCAN, at Γ and 330 eV, with one added atom in a few amorphous cells. The cells were quenched by a learned potential, or built by bond switching with an assumed chemistry and annealed by one, and then relaxed by DFT.", "no_result": "During the searches the film partly crystallised in every cell, so there is no value for the glass.", "run_times": ["a relaxation of the film alone, in r²SCAN at the searches' cutoff, in the DFT code, 2 runs (105 atoms): 17 to 24 s each on 4 vCPUs (AMD EPYC).", "the guest's starting places, by geometry alone, 2 runs: 4 to 7 s each on 4 vCPUs (AMD EPYC 9755).", "relaxations with a learned potential, and not DFT, 24 runs (106 atoms): 3 to 21 s each on one shared H100.", "relaxations at each charge, in r²SCAN at the searches' cutoff, in the DFT code, 2 runs (106 atoms): 290 to 325 s each on one H100.", "further relaxations at one charge, in r²SCAN at the searches' cutoff, in the DFT code, 4 runs (106 atoms): 66 to 138 s each on one H100.", "a stretch of the search for hops, in r²SCAN at the searches' cutoff, in the DFT code, 9 runs (106 atoms): 325 to 1,901 s each on one H100.", "searches for saddles and their ends with a learned potential, and not DFT, 8 runs (106 atoms): 720 to 1,051 s each on one shared H100.", "saddles from proposed paths, in r²SCAN at the searches' cutoff, in the DFT code, 3 runs (106 atoms): 140 to 448 s each on one H100.", "relaxations at each charge, in r²SCAN at the searches' cutoff, in the DFT code, 13 runs (106 atoms): 44 to 4,155 s each on 4 vCPUs (AMD EPYC, AMD EPYC 9755, Intel Xeon).", "single points in r²SCAN, with the search for lower states, in the DFT code, 19 runs (105 to 106 atoms): 106 to 2,999 s each on 8 vCPUs (AMD EPYC 9755).", "single points in r²SCAN, then r²SCAN+rVV10, then PBEsol, with the search for lower states, in the DFT code, 18 runs (105 to 106 atoms): 119 to 1,312 s each on 8 vCPUs (AMD EPYC, AMD EPYC 9755).", "single points in HSE06, then DD-PBE0, with the search for lower states, in the DFT code, 16 runs (106 atoms): 16 to 75 s each on one H100.", "single points in HSE06, then DD-PBE0, with the search for lower states, in the DFT code, 2 runs (105 atoms): 14 to 20 s each on one H200.", "relaxations of the film with the guest taken out, in r²SCAN at the searches' cutoff, in the DFT code, 7 runs (105 atoms): 259 to 1,597 s each on 4 vCPUs (AMD EPYC, AMD EPYC 9755).", "single point with r²SCAN, then the RPA, in the DFT code, 2 runs (106 atoms): 46 to 48 s each on one H100.", "bands that could complete a lower chain, in r²SCAN at the searches' cutoff, in the DFT code (106 atoms): 89 s on one H100.", "the free atom in r²SCAN, in the DFT code (1 atoms): 185 s on 8 vCPUs (Intel Xeon).", "the free atom in r²SCAN+rVV10, in the DFT code (1 atoms): 312 s on 8 vCPUs (Intel Xeon).", "the free atom in PBEsol, in the DFT code (1 atoms): 91 s on 8 vCPUs (AMD EPYC).", "the free atom in HSE06, in the DFT code (1 atoms): 146 s on 8 vCPUs (AMD EPYC).", "the free atom in DD-PBE0, in the DFT code (1 atoms): 210 s on 8 vCPUs (AMD EPYC 9755).", "the guest's own crystal, relaxed in r²SCAN, in the DFT code (1 atoms): 25 s on 8 vCPUs (Intel Xeon).", "the guest's own crystal, relaxed in r²SCAN+rVV10, in the DFT code (1 atoms): 25 s on 8 vCPUs (Intel Xeon).", "the guest's own crystal, relaxed in PBEsol, in the DFT code (1 atoms): 19 s on 8 vCPUs (AMD EPYC)."]}